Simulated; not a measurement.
{"formula": "KNH2SeO3", "space_group": "P2_1/c", "property": "effective masses", "method": {"name": "r²SCAN+rVV10 without spin–orbit coupling or phonons, as the bare bands' conductivity masses, averaged over each edge's carriers at 300 K", "program": "The DFT code and BoltzTraP2 26.3.1", "known_error": "We have no test on bands as narrow as its holes', whose masses depend strongly on the functional, and whose real carriers often hop as small polarons, while in our tests the electrons' masses of 12 semiconductors were 8% off HSE06's."}, "notes": ["The layers lie in the bc plane.", "A carrier's mass is the harmonic mean over directions.", "The distance to the next band is the least at one k-point, among the states within 0.1 eV of the edge.", "Coordinates of k are in the reciprocal axes of the conventional cell.", "The remaining notes are on the crystal's structure and ground state.", "The gap in r²SCAN+rVV10 is typically 20 to 30% too narrow, by our tests."], "caution": "Some of these results are doubtful; see the notes after them.", "values": {"electron_mass_mₑ": 0.6, "electron_masses_by_direction_mₑ": {"along b": 0.57, "normal to the bc plane": 0.58, "along c": 0.65}, "electron_mass_within_layers_mₑ": 0.61, "electron_density_of_states_mass_mₑ": 0.58, "effective_density_of_conduction_states_at_300_K_per_cm3": 1.1e+19, "conduction_bottom_at": "Γ", "distance_to_the_next_conduction_band_eV": 1.15, "hole_mass_mₑ": 15, "hole_masses_by_direction_mₑ": {"along b": 10, "at 2° from [101]": 13, "at 5° from [10−1]": 40}, "hole_mass_within_layers_mₑ": 14, "hole_density_of_states_mass_mₑ": 17, "effective_density_of_valence_states_at_300_K_per_cm3": 1.8e+21, "valence_top_at": "near k = (0, 0.36, 0)", "distance_to_the_next_valence_band_eV": 0.0}, "structure": {"cell": {"a": 7.827, "b": 7.229, "c": 7.454, "beta": 97.47}, "sites": [["K", "4e", 0.1522, 0.1283, 0.3897], ["N", "4e", 0.4342, 0.733, 0.9054], ["H", "4e", 0.4094, 0.6543, 0.7899], ["H", "4e", 0.4616, 0.1827, 0.1056], ["Se", "4e", 0.2532, 0.6133, 0.4076], ["O", "4e", 0.0857, 0.7479, 0.3998], ["O", "4e", 0.2346, 0.0361, 0.7419], ["O", "4e", 0.2958, -0.0018, 0.1007]], "relaxed_in": "r²SCAN+rVV10", "starting_structure": "a measured one from the Crystallography Open Database"}, "ground_state": {"method": "r²SCAN+rVV10", "program": "dft", "energy_above_hull_meV_per_atom": 237, "magnetic_order": "none"}, "notes_on_the_results": {"notes": ["HSE06 puts the valence top at zone-boundary point k = (0.5, 0, 0), so the holes' masses may differ from these.", "The remaining notes are on the crystal's structure and ground state.", "Its volume ends 5% smaller than in the measured structure from which it began. The calculation leaves out thermal and zero-point expansion."]}, "run_times": {"this_property": ["r²SCAN+rVV10 single point with band energies, 6 runs (32 atoms, 24 k-points): from 6 s (bands at 1 k-point) to 36 s (bands at 320 k-points) on 16 vCPUs (AMD EPYC), summing to 2.3 min.", "BoltzTraP2, band interpolation and Boltzmann transport (32 atoms, 9 bands, 533 irreducible k-points): 5 s on 4 vCPUs (AMD EPYC).", "Together these used 37 vCPU-minutes."]}}